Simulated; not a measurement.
{"formula": "NH4InCl3", "space_group": "P1", "property": "electric field gradients and quadrupole couplings", "method": {"name": "r²SCAN+rVV10", "program": "dft", "known_error": "In our tests on 74 crystals, 83 quadrupole couplings of various elements lay typically 10% from the measured ones, and within 25% four times in five, though small ones can be far off."}, "notes": ["The gradients are for atoms at rest. Vzz is the tensor's principal value of largest size. A coupling is the size of eQVzz/h, for the isotope's tabulated quadrupole moment Q (Stone, IAEA, INDC(NDS)-0833, 2021). A site's number counts its element's sites in the structure's order.", "Spin–orbit coupling is left out, which can move the gradients at and beside In. In our tests it moved some heavy elements' by next to nothing, and Bi's in Bi₂Se₃ by over half.", "Our tests had no ²H, and no ¹⁴N in a molecule. Where water or a CH₃, NH₃ or NH₄ group turns, a measured coupling is an average, and can be far smaller.", "The remaining notes are on the crystal's structure and ground state.", "The gap in r²SCAN+rVV10 is typically 20 to 30% too narrow, by our tests."], "caution": "The crystal's structure or ground state is in some doubt; see the notes after the results.", "values": {"sites": {"N1": {"Vzz_1e21_V_per_m2": 0.44, "asymmetry": 0.41, "isotope": "14N", "quadrupole_coupling_size_MHz": 0.217, "highest_NQR_line_MHz": 0.185}, "N2": {"Vzz_1e21_V_per_m2": 0.44, "asymmetry": 0.65, "isotope": "14N", "quadrupole_coupling_size_MHz": 0.217, "highest_NQR_line_MHz": 0.198}, "N3": {"Vzz_1e21_V_per_m2": 0.23, "asymmetry": 0.78, "isotope": "14N", "quadrupole_coupling_size_MHz": 0.114, "highest_NQR_line_MHz": 0.107}, "N4": {"Vzz_1e21_V_per_m2": -0.161, "asymmetry": 0.78, "isotope": "14N", "quadrupole_coupling_size_MHz": 0.08, "highest_NQR_line_MHz": 0.075}, "H1": {"Vzz_1e21_V_per_m2": 2.97, "asymmetry": 0.01, "isotope": "2H", "quadrupole_coupling_size_MHz": 0.205, "highest_NQR_line_MHz": 0.155}, "H2": {"Vzz_1e21_V_per_m2": 3.12, "asymmetry": 0.01, "isotope": "2H", "quadrupole_coupling_size_MHz": 0.215, "highest_NQR_line_MHz": 0.162}, "H3": {"Vzz_1e21_V_per_m2": 3.02, "asymmetry": 0.01, "isotope": "2H", "quadrupole_coupling_size_MHz": 0.208, "highest_NQR_line_MHz": 0.157}, "H4": {"Vzz_1e21_V_per_m2": 3.04, "asymmetry": 0.03, "isotope": "2H", "quadrupole_coupling_size_MHz": 0.21, "highest_NQR_line_MHz": 0.159}, "H5": {"Vzz_1e21_V_per_m2": 2.91, "asymmetry": 0.02, "isotope": "2H", "quadrupole_coupling_size_MHz": 0.201, "highest_NQR_line_MHz": 0.152}, "H6": {"Vzz_1e21_V_per_m2": 2.97, "asymmetry": 0.01, "isotope": "2H", "quadrupole_coupling_size_MHz": 0.206, "highest_NQR_line_MHz": 0.155}, "H7": {"Vzz_1e21_V_per_m2": 3.05, "asymmetry": 0.01, "isotope": "2H", "quadrupole_coupling_size_MHz": 0.211, "highest_NQR_line_MHz": 0.158}, "H8": {"Vzz_1e21_V_per_m2": 2.94, "asymmetry": 0.02, "isotope": "2H", "quadrupole_coupling_size_MHz": 0.203, "highest_NQR_line_MHz": 0.153}, "H9": {"Vzz_1e21_V_per_m2": 3.01, "asymmetry": 0.02, "isotope": "2H", "quadrupole_coupling_size_MHz": 0.208, "highest_NQR_line_MHz": 0.157}, "H10": {"Vzz_1e21_V_per_m2": 3.01, "asymmetry": 0.03, "isotope": "2H", "quadrupole_coupling_size_MHz": 0.208, "highest_NQR_line_MHz": 0.157}, "H11": {"Vzz_1e21_V_per_m2": 3.03, "asymmetry": 0.01, "isotope": "2H", "quadrupole_coupling_size_MHz": 0.21, "highest_NQR_line_MHz": 0.158}, "H12": {"Vzz_1e21_V_per_m2": 2.87, "asymmetry": 0.0, "isotope": "2H", "quadrupole_coupling_size_MHz": 0.198, "highest_NQR_line_MHz": 0.149}, "H13": {"Vzz_1e21_V_per_m2": 2.84, "asymmetry": 0.01, "isotope": "2H", "quadrupole_coupling_size_MHz": 0.196, "highest_NQR_line_MHz": 0.148}, "H14": {"Vzz_1e21_V_per_m2": 2.84, "asymmetry": 0.01, "isotope": "2H", "quadrupole_coupling_size_MHz": 0.196, "highest_NQR_line_MHz": 0.147}, "H15": {"Vzz_1e21_V_per_m2": 2.96, "asymmetry": 0.02, "isotope": "2H", "quadrupole_coupling_size_MHz": 0.205, "highest_NQR_line_MHz": 0.154}, "H16": {"Vzz_1e21_V_per_m2": 2.88, "asymmetry": 0.0, "isotope": "2H", "quadrupole_coupling_size_MHz": 0.199, "highest_NQR_line_MHz": 0.149}, "In1": {"Vzz_1e21_V_per_m2": -4.89, "asymmetry": 0.39, "isotope": "115In", "quadrupole_coupling_size_MHz": 91.3, "highest_NQR_line_MHz": 15.0}, "In2": {"Vzz_1e21_V_per_m2": -5.16, "asymmetry": 0.54, "isotope": "115In", "quadrupole_coupling_size_MHz": 96.3, "highest_NQR_line_MHz": 15.7}, "In3": {"Vzz_1e21_V_per_m2": -5.05, "asymmetry": 0.31, "isotope": "115In", "quadrupole_coupling_size_MHz": 94.3, "highest_NQR_line_MHz": 15.6}, "In4": {"Vzz_1e21_V_per_m2": 3.43, "asymmetry": 0.6, "isotope": "115In", "quadrupole_coupling_size_MHz": 63.9, "highest_NQR_line_MHz": 10.3}, "Cl1": {"Vzz_1e21_V_per_m2": 9.81, "asymmetry": 0.42, "Vzz_axis": "towards a neighbouring In", "isotope": "35Cl", "quadrupole_coupling_size_MHz": 19.4, "highest_NQR_line_MHz": 9.97}, "Cl2": {"Vzz_1e21_V_per_m2": 9.34, "asymmetry": 0.44, "Vzz_axis": "towards a neighbouring In", "isotope": "35Cl", "quadrupole_coupling_size_MHz": 18.4, "highest_NQR_line_MHz": 9.51}, "Cl3": {"Vzz_1e21_V_per_m2": 9.04, "asymmetry": 0.36, "Vzz_axis": "towards a neighbouring In", "isotope": "35Cl", "quadrupole_coupling_size_MHz": 17.9, "highest_NQR_line_MHz": 9.12}, "Cl4": {"Vzz_1e21_V_per_m2": 8.41, "asymmetry": 0.3, "Vzz_axis": "towards a neighbouring In", "isotope": "35Cl", "quadrupole_coupling_size_MHz": 16.6, "highest_NQR_line_MHz": 8.43}, "Cl5": {"Vzz_1e21_V_per_m2": 9.13, "asymmetry": 0.19, "Vzz_axis": "towards a neighbouring In", "isotope": "35Cl", "quadrupole_coupling_size_MHz": 18.0, "highest_NQR_line_MHz": 9.07}, "Cl6": {"Vzz_1e21_V_per_m2": 12.8, "asymmetry": 0.36, "Vzz_axis": "towards a neighbouring In", "isotope": "35Cl", "quadrupole_coupling_size_MHz": 25.3, "highest_NQR_line_MHz": 12.9}, "Cl7": {"Vzz_1e21_V_per_m2": 8.9, "asymmetry": 0.03, "Vzz_axis": "at 88° to the line to its nearest atom, an H", "isotope": "35Cl", "quadrupole_coupling_size_MHz": 17.6, "highest_NQR_line_MHz": 8.79}, "Cl8": {"Vzz_1e21_V_per_m2": 7.89, "asymmetry": 0.55, "Vzz_axis": "towards a neighbouring In", "isotope": "35Cl", "quadrupole_coupling_size_MHz": 15.6, "highest_NQR_line_MHz": 8.18}, "Cl9": {"Vzz_1e21_V_per_m2": 9.11, "asymmetry": 0.16, "Vzz_axis": "towards a neighbouring In", "isotope": "35Cl", "quadrupole_coupling_size_MHz": 18.0, "highest_NQR_line_MHz": 9.04}, "Cl10": {"Vzz_1e21_V_per_m2": 12.1, "asymmetry": 0.25, "Vzz_axis": "towards a neighbouring In", "isotope": "35Cl", "quadrupole_coupling_size_MHz": 24.0, "highest_NQR_line_MHz": 12.1}, "Cl11": {"Vzz_1e21_V_per_m2": 7.75, "asymmetry": 0.05, "Vzz_axis": "at 90° to the line to its nearest atom, an H", "isotope": "35Cl", "quadrupole_coupling_size_MHz": 15.3, "highest_NQR_line_MHz": 7.66}, "Cl12": {"Vzz_1e21_V_per_m2": 10.2, "asymmetry": 0.21, "Vzz_axis": "towards a neighbouring In", "isotope": "35Cl", "quadrupole_coupling_size_MHz": 20.1, "highest_NQR_line_MHz": 10.1}}}, "structure": {"cell": {"a": 7.134, "b": 7.678, "c": 11.5, "alpha": 95.94, "beta": 85.92, "gamma": 92.36}, "sites": [["N", "1a", 0, 0, 0], ["N", "1a", 0.0365, 0.5562, 0.3283], ["N", "1a", 0.4784, 0.2496, 0.4892], ["N", "1a", 0.4495, 0.6008, 0.8248], ["H", "1a", 0.0625, 0.8837, 1.0076], ["H", "1a", 0.0842, 0.4345, 0.2984], ["H", "1a", 0.0683, 0.0649, 0.9347], ["H", "1a", 0.0092, 0.0758, 0.0785], ["H", "1a", 0.1488, 0.6415, 0.3452], ["H", "1a", 0.4101, 0.3656, 0.5068], ["H", "1a", 0.4047, 0.6542, 0.7538], ["H", "1a", 0.3806, 0.6533, 0.9013], ["H", "1a", 0.3843, 1.1487, 0.4674], ["H", "1a", 0.4176, 0.4688, 0.8126], ["H", "1a", 0.5775, 0.2566, 0.4205], ["H", "1a", 0.5437, 0.2269, 0.5631], ["H", "1a", 0.5925, 0.6217, 0.8302], ["H", "1a", 0.8608, -0.0242, -0.017], ["H", "1a", 0.9608, 0.6036, 0.2662], ["H", "1a", 0.9507, 0.5483, 0.4036], ["In", "1a", 0.4809, 0.9273, 0.1789], ["In", "1a", 0.5586, 0.367, 0.0549], ["In", "1a", 0.9595, 0.9172, 0.6501], ["In", "1a", 0.9574, 0.4096, 0.6709], ["Cl", "1a", 0.0047, 0.1999, 0.4895], ["Cl", "1a", 0.1766, 0.2419, 0.7834], ["Cl", "1a", 0.2562, 0.1892, 0.1944], ["Cl", "1a", 0.2323, 0.5927, 0.5919], ["Cl", "1a", 0.2485, 0.6955, 0.0942], ["Cl", "1a", 0.3765, 0.8621, 0.3789], ["Cl", "1a", 0.5524, -0.0194, -0.0341], ["Cl", "1a", 0.7223, 0.1832, 0.2308], ["Cl", "1a", 0.6798, 0.2226, 0.7342], ["Cl", "1a", 0.7429, 0.7181, 0.1658], ["Cl", "1a", 0.7416, 0.5844, 0.5596], ["Cl", "1a", 0.9077, 0.6275, 0.8467]], "relaxed_in": "r²SCAN+rVV10", "starting_structure": "a calculated one from the Alexandria database"}, "ground_state": {"method": "r²SCAN+rVV10", "program": "dft", "energy_above_hull_meV_per_atom": 17, "magnetic_order": "none"}, "notes_on_the_results": {"notes": ["By Löwdin's projections, Cl10's p orbital along the axis of Vzz holds 1.70 electrons, and the two across it 1.91 each on average; Cl12's p orbital along the axis of Vzz holds 1.72 electrons, and the two across it 1.90 each on average; Cl6's p orbital along the axis of Vzz holds 1.69 electrons, and the two across it 1.92 each on average. These counts move charge from anions to cations, so they compare only between sites with like neighbours, and to about 0.03 electron. In our tests such counts followed large changes of a gradient, but not always those of about 10%.", "The remaining notes are on the crystal's structure and ground state.", "The crystal's relaxation moved far from the starting structure."]}, "run_times": {"this_property": ["r²SCAN+rVV10 single point with electric field gradients (36 atoms, 72 k-points): 45 s on 16 vCPUs (Intel Xeon).", "r²SCAN+rVV10 single point (36 atoms, 72 k-points): 69 s on 16 vCPUs (Intel Xeon).", "Together these used 30 vCPU-minutes."]}}